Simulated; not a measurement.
{"formula": "La6BiAs2S3", "space_group": "C2/m", "property": "orbital make-up of the electronic states", "method": {"name": "r²SCAN+rVV10, with Löwdin's projections of the states", "program": "our DFT code", "known_error": "In our tests on 61 crystals, our DFT code and VASP agreed within 0.05 eV on a centre and 1 point on a share nine times in ten, but another choice of orbitals often changes a share by 10 to 60% of itself, and typically moves a centre by 0.1 eV, or by 0.3 for an early metal's d and 0.7 for a metal's p."}, "notes": ["Our DFT code projects the states on free atoms' orbitals, made orthogonal by Löwdin's method, and our own script averages over energy, so counts and shares are approximate.", "A shell's centre is the mean energy of the middle 80% of its filled states, over all its element's atoms, and its marks are the means around their 10% and 90% points. Its count includes its share of the bonds, so a formally empty shell has one too.", "Energies are from the Fermi level, and states are counted down to −12 eV, or −17 for La 5d, Bi 6s, Bi 6p, As 4s, As 4p and S 3p. A shell may have gaps between its marks, so its centre is a mean and needn't be a level. Weight in a distant band can pull a mark far out, and the centre too.", "Densities of states are of both spins, and are converged to about 5%, except beside narrow peaks and in dips. Those at the Fermi level are averaged over about 0.1 eV, so beside a steep edge they take in its tail.", "The rest of the states lies in shells that aren't named, such as most elements' outer s, or in no orbital, as between the atoms. Most metals' empty p shells aren't projected on, so their neighbours' counts and shares take in part of that weight.", "The d shell of La is wide enough to take in part of the neighbours' states, so its weight in the filled states and at the Fermi level can be too high.", "The f shell of La is empty in the free atom, so its count is mixed in from other states, and its weight in the filled states and at the Fermi level depends much on the projection.", "These states are calculated without spin–orbit coupling, which would split Bi 6p."], "values": {"filled_shells": {"La 5d": {"electrons_per_atom": 2.0, "centre_eV": null, "lower_mark_eV": null, "upper_mark_eV": -0.4}, "La 4f": {"electrons_per_atom": 0.2, "centre_eV": -2.24, "lower_mark_eV": -4.9, "upper_mark_eV": -0.2}, "Bi 6s": {"electrons_per_atom": 1.5, "centre_eV": -10.75, "lower_mark_eV": -10.8, "upper_mark_eV": -10.6}, "Bi 6p": {"electrons_per_atom": 3.6, "centre_eV": -2.18, "lower_mark_eV": -3.2, "upper_mark_eV": -1.5}, "As 4s": {"electrons_per_atom": 1.5, "centre_eV": -10.48, "lower_mark_eV": -10.6, "upper_mark_eV": -10.4}, "As 4p": {"electrons_per_atom": 3.8, "centre_eV": -2.54, "lower_mark_eV": -3.2, "upper_mark_eV": -2.0}, "S 3p": {"electrons_per_atom": 4.6, "centre_eV": -4.48, "lower_mark_eV": -4.9, "upper_mark_eV": -3.6}}, "states_at_the_fermi_level_per_eV_per_atom": 0.39, "mean_states_per_eV_per_atom_in_ranges_from_the_fermi_level": {"−1.5 to 0 eV": 0.19, "−0.3 to 0 eV": 0.36, "0 to 0.3 eV": 0.41, "0 to 1.5 eV": 0.76}, "shares_at_the_fermi_level_percent": {"La 5d": 72, "La 4f": 14, "As 4p": 3, "S 3p": 3, "Bi 6p": 3, "the rest": 5}, "states_at_the_fermi_level_per_eV_per_atom_of_its_element": {"La 5d": 0.56, "La 4f": 0.11, "Bi 6s": 0.001, "Bi 6p": 0.13, "As 4s": 0.001, "As 4p": 0.073, "S 3p": 0.047}}, "structure": {"cell": {"a": 18.75, "b": 4.323, "c": 8.622, "beta": 102.53}, "sites": [["La", "4i", 0.1668, 0, 0.5838], ["La", "4i", 0.1735, 0, 0.0878], ["La", "4i", 0.4996, 0, 0.7305], ["Bi", "2a", 0, 0, 0], ["As", "4i", 0.3325, 0, 0.6657], ["S", "2c", 0, 0, 0.5], ["S", "4i", 0.3348, 0, 0.1677]], "relaxed_in": "r²SCAN+rVV10", "starting_structure": "a calculated one from the Alexandria database"}, "ground_state": {"method": "r²SCAN+rVV10", "program": "our DFT code", "energy_above_hull_meV_per_atom": 41, "magnetic_order": "none"}, "notes_on_the_results": {"notes": ["Part of La 5d lies far down, among the s bands, which pull its lower mark down to −8.8 eV, and can pull its centre too, which comes out at −3.06 eV, so neither is given as a value.", "Within 1.5 eV of the Fermi level the density of states, per eV and atom and averaged over about 0.1 eV, is highest (1.64) at the upper end of that range. Within 1.5 eV of the Fermi level it is lowest (0.058) at −1.15 eV."]}, "run_times": {"this_property": ["Our DFT code, r²SCAN+rVV10 single point with density of states (12 atoms, 405 k-points, 2,048-point k-mesh for the density of states): 2.3 min on 16 vCPUs (AMD EPYC)."]}}